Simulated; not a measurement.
{"formula": "Ba3IrPt", "space_group": "R-3m", "property": "magnetic ground state among collinear orders", "method": {"name": "r²SCAN+rVV10", "program": "dft", "known_error": "On metals with no moment on V to Ni or in an f shell in our tests, it told rightly whether a magnet has a net moment or is an antiferromagnet in 4 of 7, gave moments to 7 of 18 that have no magnetic order, and made weak magnets' moments several times too large. Its competing phases and elements may have used one too. Put on one zero, their energies agreed within 0.13 meV per atom in nine of ten, but about one magnetic run in fifty ended in another state."}, "notes": ["The moments are spins alone, and a site's is that within a sphere whose radius is about 0.4 of its atom's shortest bond.", "The values with spin–orbit coupling rest on a further run, with no atom moved and the spins started along c. All the others leave it out.", "The magnetic orders were compared without spin–orbit coupling, which is strong on Ir, and can change which is lowest.", "r²SCAN+rVV10 can give a metal moments that are too large, or that the real one lacks, and can choose the wrong order."], "caution": "Some of these results are doubtful; see the notes after them.", "structure": {"cell": {"a": 4.431, "c": 71.975}, "sites": [["Ba", "6c", 0, 0, 0.029], ["Ba", "6c", 0, 0, 0.1375], ["Ba", "6c", 0, 0, 0.2438], ["Ir", "6c", 0, 0, 0.3333], ["Pt", "6c", 0, 0, 0.4469]], "relaxed_in": "r²SCAN+rVV10", "starting_structure": "a calculated one, made by putting other elements into a structure from the Materials Project or the Crystallography Open Database and relaxing it with the learned potential PET-OMat"}, "values": {"magnetic_order": "ferromagnetic", "kind_of_order_is_decided_in_this_method": false, "net_moment_μB_per_formula_unit": 0.58, "magnetisation_T": 0.033, "site_moments_μB": {"Ir": 0.49}, "spin_polarisation_at_fermi_level_percent": -32, "with_spin_orbit": {"sizes_of_spin_moments_μB": {"Ir": 0.48}, "net_spin_moment_μB_per_formula_unit": 0.62}, "without_it_on_the_same_k_points": {"sizes_of_spin_moments_μB": {"Ir": 0.51}, "net_spin_moment_μB_per_formula_unit": 0.59}, "list_of_orders": [{"order": "spins opposed in none of the Ir–Ir pairs at 2.56 Å and all at 23.99 Å", "energy_meV_per_magnetic_atom": 0.0}, {"order": "parallel spins", "energy_meV_per_magnetic_atom": 0}, {"order": "parallel spins on Ir with the smaller Ir opposed (0.2 μB on only half of the Ir)", "energy_meV_per_magnetic_atom": 21}, {"order": "no moments", "energy_meV_per_magnetic_atom": 30}]}, "ground_state": {"method": "r²SCAN+rVV10", "program": "dft", "energy_above_hull_meV_per_atom": 23}, "notes_on_the_results": {"notes": ["By their coarse meshes of k-points, the list's energies can be several meV off.", "The polarisation is averaged over about 0.1 eV, and is negative since it favours the minority spin.", "The magnetic order is undecided, since the lowest states are too close to rank with confidence. One of them has opposed spins and no net moment, and the values are for another.", "This is the lowest state found from 11 collinear starts. The list's distances and energies, per Ir, are from rougher runs with fewer k-points, on the structure relaxed from parallel spins. With the full k-points, and relaxed only where that promised a gain, the best other state lies 1.4 meV per Ir higher."]}}